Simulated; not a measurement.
{"formula": "K4Pa3NpO12", "space_group": "Im-3m", "property": "altermagnetism and spin splitting", "method": {"name": "r²SCAN", "program": "dft", "known_error": "Its classing of a given order agreed with a second analysis for all 137 antiferromagnets in our tests, so it is as sure as the calculated order and structure."}, "notes": ["These values belong to the calculated collinear order, which may well not be the real one, and another order would have others.", "In the calculated order, spins are opposed in half of the Np–Np pairs at 7.51 Å and in 2/3 at 8.67 Å. The real crystal's pattern can be another.", "The values leave out spin–orbit coupling.", "The remaining notes are on the crystal's structure and ground state.", "Few compounds of Pa have been made, so a missing competing phase is likelier than usual.", "A partly filled 5f shell has several states in r²SCAN, and a calculation can end in one that is up to 0.1 eV per atom above the lowest, with another gap and another ranking of the magnetic orders.", "The moments on neptunium are the spins alone, without the orbital moment, which opposes the spin and is usually as large or larger. The real moments on neptunium, and their order, may be quite different, or they may vanish.", "r²SCAN puts the filled 5f levels of neptunium too high and the empty ones too low, so the real gap may be much wider than r²SCAN's, as it was by 1.5 to 2 eV in our tests of three dioxides.", "With spin–orbit coupling a gap in r²SCAN is usually too narrow, so it needn't be nearer the real one than the gap without.", "r²SCAN can choose the wrong magnetic order, or give one to a crystal that really has none."], "caution": "The crystal's structure or ground state is in some doubt; see the notes after the results.", "structure": {"cell": {"a": 8.674}, "sites": [["K", "8c", 0.25, 0.25, 0.25], ["Pa", "6b", 0, 0.5, 0.5], ["Np", "2a", 0, 0, 0], ["O", "12d", 0.25, 0, 0.5], ["O", "12e", 0.248, 0, 0]], "relaxed_in": "r²SCAN", "starting_structure": "a calculated one from the Alexandria database"}, "values": {"is_altermagnet": false, "largest_spin_moment_within_a_sphere_μB": 1.84}, "ground_state": {"method": "r²SCAN", "program": "dft", "energy_above_hull_meV_per_atom": 11, "magnetic_order": "antiferromagnetic"}, "notes_on_the_results": {"notes": ["It isn't an altermagnet, since a translation takes one spin's atoms to the other's, which makes the two spins' bands the same at every k-point. None of the orders that were searched is one.", "The remaining notes are on the crystal's structure and ground state.", "The spins lie 7.5 Å or more apart and hardly couple, so they would be paramagnetic at all but the lowest temperatures.", "A distortion to a lower symmetry strains the crystal by up to 0.2% and shifts atoms by up to 0.02 Å, which is averaged out in the structure that is given.", "The ground state's band edges weren't searched for again with spin–orbit coupling, so its gap with that may be too wide."]}}